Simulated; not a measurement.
{"formula": "RbF", "space_group": "Fm-3m", "property": "sound speeds, the Debye temperature, and rough estimates of the thermal conductivity", "method": {"name": "Christoffel's equation for sound, starting from the crystal as relaxed in PBEsol", "program": "dft", "run_in": "PBEsol", "by_quantity": ["Debye temperature, longitudinal speed of sound, transverse speed of sound: PBEsol, from the elastic constants"], "in_general": "The elastic constants, from strained cells in the ground state's own method, give the speeds and the Debye temperature. Cahill's model gives the conductivity of a glass, and Slack's formula a rough one for the crystal, with no scattering calculated and the anharmonicity guessed from Poisson's ratio. In our test on 51 measured crystals, with r²SCAN's elastic constants, Slack's was typically off by a factor of 2.6, either way. The ground state's own program gives the stresses. Our own scripts fit the elastic constants to them, and apply the published formulas."}, "structure": {"cell": {"a": 5.609}, "sites": [["Rb", "4a", 0, 0, 0], ["F", "4b", 0.5, 0.5, 0.5]], "relaxed_in": "PBEsol", "starting_structure": "a measured one from the Crystallography Open Database"}, "values": {"longitudinal_sound_speed_of_a_polycrystal_in_km/s": 3.51, "shear_sound_speed_of_a_polycrystal_in_km/s": 1.92, "Debye_mean_of_the_sound_speeds_in_km/s": 2.11, "highest_sound_speed_in_any_direction_in_km/s": 3.9, "lowest_sound_speed_in_any_direction_in_km/s": 1.63, "acoustic_impedance_of_a_polycrystal_in_MRayl": 13.8, "Debye_temperature_from_the_elastic_constants_in_K": 224, "least_lattice_thermal_conductivity_at_300_K_by_Cahill's_model_in_W/(m_K)": 0.5, "lattice_thermal_conductivity_at_300_K_by_Slack's_formula_in_W/(m_K)": 3.8}, "notes_on_the_results": {"notes": ["Sound, from the elastic constants by the DFT code's PBEsol: in a polycrystal 3.51 km/s lengthwise and 1.92 in shear, from a bulk modulus of 29.0 GPa, a shear modulus of 14.5 GPa and a density of 3.93 g/cm³. Its acoustic impedance is 13.8 MRayl.", "The three waves' speeds in km/s are 3.90, 1.63 and 1.63 along a. Over all directions they range from 1.63 to 3.90.", "Debye temperature: 224 K, from a mean speed of 2.11 km/s, which is over the single crystal's directions and weights the slowest waves most.", "Cahill's model gives 0.50 W/(m K) at 300 K for the conductivity that its lattice would have as a glass, which is roughly the least that it could have.", "Slack's formula gives 3.8 W/(m K) at 300 K, for 2 atoms in the primitive cell and a Grüneisen parameter of 1.69, which is only guessed from Poisson's ratio, 0.29. No scattering of phonons was calculated."]}, "run_times": {"this_calculation": ["PBEsol relaxation in a fixed cell for the elastic constants, 2 runs (2 atoms, 432 k-points, 1 step): 1 s each on 4 vCPUs (Intel Xeon)."]}}